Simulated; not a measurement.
{"formula": "SbAsTeSe2", "space_group": "R3m", "property": "Seebeck coefficient against doping and temperature", "of": {"carriers": "holes"}, "method": {"name": "Boltzmann equation at a constant relaxation time, on r²SCAN's bands with spin–orbit coupling and without rVV10", "program": "The DFT code and BoltzTraP2 26.3.1", "known_error": "In our tests on 18 doped crystals with gaps under 1 eV in r²SCAN, it missed 76 measured coefficients by 24 μV/K in the median, and nine in ten by under 100. Our checks add no k-points between the lines that a note describes, so a value can occasionally be off by several times what they show, above all where many bands cross near an edge, as in a supercell."}, "notes": ["The undoped values hang on the gap, and the coefficient above all on the assumption that electrons and holes have the same relaxation time. At 300 K they hold only for a perfect crystal, since a real one's defects can outnumber so few carriers.", "Each mass is that of one parabolic band with as many holes and the same conductivity or Seebeck coefficient. Those are of the holes alone, and count the undoped crystal's own among them.", "The values without an axis are for grains of all orientations side by side.", "While one sign of carrier conducts, the coefficient depends on how the relaxation time changes with energy, and not on its length. The second set of values has scattering in proportion to the density of states, which in doped crystals missed measurements by more, nearly always falling short, and sometimes had the wrong sign.", "The highest power factor is sought among the dopings of 10¹⁷ to 10²¹ per cm³ that give the coefficient the carriers' own sign, and leave the Fermi level within 0.5 eV of the gap.", "Doping only moves the Fermi level in the static crystal's bands, which is crude at 10²¹ per cm³. Phonon drag and polarons are left out, and whether the crystal can be so doped or so heated isn't calculated.", "The remaining notes are on the crystal's structure and ground state.", "The ground state's two gaps alone don't show whether spin–orbit coupling has inverted the bands.", "Without spin–orbit coupling, a narrow gap in r²SCAN+rVV10 of a compound of Sb, Te, Hg or Tl can be too wide as well as too narrow.", "With spin–orbit coupling a gap in r²SCAN+rVV10 is usually too narrow, unless the bands are inverted, so it needn't be nearer the real one than the gap without."], "caution": "Some of these results are doubtful; see the notes after them.", "values": {"net_doping_per_cm3": [1e+18, 1e+19, 1e+20, 1e+21], "seebeck_coefficient_microvolt_per_K": {"300 K": [325, 218, 152, 45], "600 K": [77, 348, 231, 87], "900 K": [8, 134, 274, 123]}, "seebeck_coefficient_with_scattering_by_density_of_states_microvolt_per_K": {"300 K": [196, 51, 8, 6], "600 K": [-126, 57, 49, 23], "900 K": [-98, -87, 50, 39]}, "seebeck_coefficient_by_axis_microvolt_per_K": {"a": {"300 K": [334, 222, 154, 47], "600 K": [27, 342, 235, 90], "900 K": [-31, 96, 275, 126]}, "c": {"300 K": [308, 209, 147, 39], "600 K": [273, 364, 223, 77], "900 K": [185, 275, 272, 114]}}, "conductivity_over_relaxation_time_1e18_per_ohm_m_s": {"300 K": [0.12, 1.1, 9.4, 66], "600 K": [0.43, 0.97, 8.2, 61], "900 K": [1.9, 1.9, 7.1, 55]}, "conductivity_over_relaxation_time_by_axis_1e18_per_ohm_m_s": {"a": {"300 K": [0.12, 1.1, 9.8, 73], "600 K": [0.51, 1.0, 8.8, 67], "900 K": [2.3, 2.3, 7.8, 61]}, "c": {"300 K": [0.13, 1.0, 8.5, 54], "600 K": [0.26, 0.83, 7.1, 48], "900 K": [0.99, 1.2, 5.9, 43]}}, "undoped_seebeck_coefficient_microvolt_per_K": {"300 K": -101, "600 K": -15, "900 K": -7}, "undoped_seebeck_coefficient_with_scattering_by_density_of_states_microvolt_per_K": {"300 K": -212, "600 K": -138, "900 K": -98}, "undoped_seebeck_coefficient_by_axis_microvolt_per_K": {"a": {"300 K": -160, "600 K": -62, "900 K": -44}, "c": {"300 K": 111, "600 K": 199, "900 K": 171}}, "undoped_conductivity_over_relaxation_time_1e18_per_ohm_m_s": {"300 K": 0.023, "600 K": 0.44, "900 K": 1.9}, "undoped_conductivity_over_relaxation_time_by_axis_1e18_per_ohm_m_s": {"a": {"300 K": 0.027, "600 K": 0.54, "900 K": 2.3}, "c": {"300 K": 0.015, "600 K": 0.24, "900 K": 0.97}}, "undoped_carriers_of_each_sign_per_cm3": {"300 K": 6.5e+16, "600 K": 1.8e+18, "900 K": 1e+19}, "fermi_level_below_the_valence_band_top_eV": {"300 K": [-0.02, 0.06, 0.15, 0.32], "600 K": [-0.11, -0.03, 0.11, 0.3], "900 K": [-0.14, -0.11, 0.04, 0.28]}, "conductivity_mass_in_electron_masses": {"300 K": [0.23, 0.26, 0.3, 0.42], "600 K": [0.31, 0.32, 0.34, 0.46], "900 K": [0.39, 0.39, 0.4, 0.51]}, "seebeck_mass_in_electron_masses": {"300 K": [0.28, 0.52, 1.3, 1.5], "600 K": [1.0, 1.1, 1.4, 1.5], "900 K": [1.4, 1.4, 1.4, 1.6]}, "highest_power_factor_over_relaxation_time_1e10_W_per_m_K2_s": {"300 K": 24, "600 K": 56, "900 K": 87}, "doping_at_that_power_factor_per_cm3": {"300 K": 2e+20, "600 K": 3e+20, "900 K": 6e+20}, "seebeck_coefficient_at_that_power_factor_microvolt_per_K": {"300 K": 121, "600 K": 149, "900 K": 157}, "gap_of_these_bands_eV": 0.16}, "structure": {"cell": {"a": 3.994, "c": 29.117}, "sites": [["Sb", "3a", 0, 0, 0], ["As", "3a", 0, 0, 0.2115], ["Te", "3a", 0, 0, 0.8235], ["Se", "3a", 0, 0, 0.3875], ["Se", "3a", 0, 0, 0.6035]], "relaxed_in": "r²SCAN+rVV10", "starting_structure": "a calculated one, made by putting other elements into a structure from the Materials Project or the Crystallography Open Database and relaxing it with the learned potential PET-OMat"}, "ground_state": {"method": "r²SCAN+rVV10", "program": "dft", "energy_above_hull_meV_per_atom": 6, "magnetic_order": "none"}, "notes_on_the_results": {"notes": ["The undoped crystal's own electrons and holes change the coefficient by 10 μV/K or more up to 10¹⁹ per cm³ at 600 K and up to 10²⁰ at 900 K, and the second set's often at heavier doping and lower temperature too. Those values hang on the gap, and on giving electrons and holes the same relaxation time. r²SCAN usually makes a gap too narrow. HSE06 gives these bands a gap of 0.32 eV.", "The bands have a gap of 0.16 eV, against a gap of 0.30 eV without spin–orbit coupling.", "Within 0.3 eV of their top, the valence bands have maxima at Γ (one valley), at a point near k = (0, 0.11, 1.11) (6 valleys, in one spin–orbit branch, 0.13 eV lower), at a point near k = (0.25, 0, 1.06) (6 valleys, in one spin–orbit branch, 0.13 eV lower) and at a point near k = (0.13, 0.13, 0) (6 valleys, in one spin–orbit branch, 0.29 eV lower). Here k is in the reciprocal axes of the conventional cell. Valleys with a barrier of under 15 meV between them count as one. Where the coupling parts the spins, a valley that is named for a point may lie beside it. Where two bands cross, the interpolation can make the crossing look like a valley.", "The sums count the calculated bands' states within 1.2 eV of the band edges, with BoltzTraP2's limit on the Fermi function's argument (fd._FD_XMAX) set to 60. For the second set, our script finds the mean squared velocity at each energy in bins of 0.005 meV, on up to eight randomly shifted k-meshes.", "BoltzTraP2 interpolated the bands from 1,709 k-points that symmetry leaves distinct, and misses further points near the edges by about 1 meV. The crystal's lattice planes lie up to 9.7 Å apart, so each k-point near a band edge was put on a line of 16 across the zone, at right angles to those planes. As a check, the sums were repeated with lines of half as many, and with a Fourier series that is smoother from one line to the next, and on a coarser mesh of the interpolated bands, each time with other random shifts. That changes the given tables of Seebeck coefficients and conductivities by 4% or less, with a coefficient's size taken as at least 86 μV/K and at most 500."]}, "run_times": {"this_property": ["r²SCAN single point, 2 runs (5 atoms): 6 s (100 k-points) and 8 s (392 k-points) on 4 vCPUs (AMD EPYC).", "r²SCAN single point with band energies, 3 runs (5 atoms, 200 k-points): from 6 s (bands at 3 k-points) to 18 s (bands at 104 k-points) on 4 vCPUs (AMD EPYC), summing to 32 s.", "r²SCAN+SOC single point with band energies, 3 runs (5 atoms, 169 k-points): from 12 s (bands at 48 k-points) to 19 s (bands at 131 k-points) on 16 vCPUs (AMD EPYC), summing to 48 s.", "r²SCAN+SOC single point with band energies (5 atoms, 169 k-points, bands at 14 k-points): 17 s on 4 vCPUs (AMD EPYC).", "r²SCAN+SOC single point with band energies, 6 runs (5 atoms, 169 k-points): from 2.7 min (bands at 240 k-points) to 4.9 min (bands at 241 k-points) on 4 vCPUs (Intel Xeon), summing to 21 min.", "BoltzTraP2, band interpolation and Boltzmann transport, 4 runs (5 atoms, 10 bands): from 95 s to 3.1 min (both of those: 1,709 irreducible k-points) on 4 vCPUs (Intel Xeon), summing to 9.3 min.", "BoltzTraP2, band interpolation and search for valleys (5 atoms, 10 bands, 273 irreducible k-points): 17 s on 4 vCPUs (Intel Xeon).", "Together these used 2.3 vCPU-hours."]}}